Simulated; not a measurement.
{"pair": "Mg–Si", "atomic_numbers": [12, 14], "series": ["Short-range repulsion between Mg and another atom", "Short-range repulsion between Si and another atom"], "about": "The energy of two neutral atoms as they're pushed together, over that of the separate atoms in the same method. It sets how an ion scatters and slows in plasma etching, sputtering and implantation. Each value is that of the lowest electronic state found with the nuclei at rest. A real collision can be too fast to stay in that state, and can eject electrons, and in a solid the neighbours change the last few eV.", "method": "All-electron calculations in PySCF, spin-unrestricted, with scalar relativity (spin-free X2C), Gaussian nuclei, density fitting and no spin–orbit coupling. The basis is Dyall's uncontracted all-electron triple-zeta one, to which we added even-tempered diffuse functions, and d and f functions in its gaps. It has no counterpoise correction. Of the functionals, r²SCAN is the main one, and only ωB97M-V has a term for dispersion.", "search": "At each distance r²SCAN searched the spins and the numbers of filled σ, π, δ and φ orbitals, in the like double-zeta basis, with real orbitals and the symmetry C2v. It moved one electron at a time, tried the neighbouring distances' configurations and orbitals, and tried opposite spins on the two atoms. The other methods ranked up to twelve of its configurations within 2 eV of its lowest, in that basis. Its own lowest few and each of theirs were then run in the triple-zeta basis, where each method gives its lowest. They all start from r²SCAN's orbitals, so they can miss a state that it puts higher or lacks, as where Hartree–Fock would part the two spins further, or slide into another of the same symmetry. No solution's stability was tested, so one may be a saddle point, and too high. For each free atom, up to eight within 2 eV were run in every method. A d-block atom was also run from every high-spin filling of its s and d orbitals, and of their hybrids. Under about 100 eV, Hartree–Fock then made a like search of its own for the pair, and gives the lower of its two results. MP2 and CCSD(T) weren't run on that search's states.", "correlated_methods": "CCSD(T) is unrestricted MP2 in the triple-zeta basis, plus the difference between CCSD(T) and MP2 in the double-zeta one, without its highest empty orbitals. For the pair it's the lowest over the configurations that are lowest in r²SCAN, ωB97M-V or MP2. A run with an amplitude over 0.6 has broken down, and isn't counted, for the pair or for an atom. CCSD(T) also needs the same Hartree–Fock determinant in both bases. So under 100 eV it isn't given where a jump in the difference between their MP2 correlation energies suggests otherwise, as at about 0.2% of points. MP2 and CCSD(T) correlate all 26 electrons.", "formulas": "ZBL, Kr–C and Molière aren't calculations of this pair. They're the general screened Coulomb formulas that simulators of sputtering and implantation use, with the last two on Firsov's screening length, as in SDTrimSP's manual (Mutzke et al., report IPP 2019-02).", "numerical_checks": "A sample of 89 pairs was searched again, about twice as widely. Atoms with open d shells are the hardest to search, and there is one such atom in 39 of those pairs, and two in 14. Of the sample's 1845 distances, the second search was over 0.05 eV lower at 5 (at worst by 0.08 eV, for Mg–La at 2.2 Å, or 4% of its energy of 2.11 eV), and the first at 4 (at worst by 0.12 eV, for Br–Zr at 2 Å, or 7.1% of its energy of -1.67 eV). At 24 test geometries of 12 pairs, a much finer grid, exact integrals on the same density, and dropping fewer nearly dependent functions each moved r²SCAN's repulsion by at most 0.004 eV, and at most 0.7%.", "lab_check": "This sort of pair hasn't been checked against measurements, which we have only for pairs of noble gases. Pairs of noble gases missed our check against 26 curves of 14 pairs, which were fitted to the scattering of fast beams between 1954 and 1974, and mostly come from one review (Leonas, Sov. Phys. Usp. 15, 266 (1973)). At the middles of those curves, from 0.4 to 78 eV, r²SCAN's closest approach is off by a mean 5.4% (the mark was 5%, the signed mean is +3.7% and the worst 13%), CCSD(T)'s by 5.4% and the ZBL formula's by 9.7%. In its changes between pairs, of a mean 0.61 Å, r²SCAN is off by 21% (the mark was a third), with the right sign in 219 of the 222 over 0.1 Å.", "free_atoms_in_r²SCAN": {"Mg": {"spin": 0, "highest_filled_level_eV": -4.82}, "Si": {"spin": 2, "highest_filled_level_eV": -4.9}}, "energies_eV": [{"distance_Å": 0.1, "r²SCAN": 12413.6, "LDA": 12401.2, "PBE0": 12413.1, "ωB97M-V": 12416.8, "Hartree–Fock": 12426.8, "MP2": 12415.6, "CCSD(T)": 12417.5, "ZBL": 11902.0, "Kr–C": 12365.9, "Molière": 11805.3}, {"distance_Å": 0.125, "r²SCAN": 8716.8, "LDA": 8704.0, "PBE0": 8716.1, "ωB97M-V": 8719.6, "Hartree–Fock": 8729.2, "MP2": 8719.0, "CCSD(T)": 8720.7, "ZBL": 8277.1, "Kr–C": 8628.8, "Molière": 8253.7}, {"distance_Å": 0.15, "r²SCAN": 6434.6, "LDA": 6422.0, "PBE0": 6433.6, "ωB97M-V": 6436.7, "Hartree–Fock": 6445.8, "MP2": 6436.7, "CCSD(T)": 6438.0, "ZBL": 6041.8, "Kr–C": 6327.9, "Molière": 6061.6}, {"distance_Å": 0.2, "r²SCAN": 3806.4, "LDA": 3796.1, "PBE0": 3805.6, "ωB97M-V": 3808.2, "Hartree–Fock": 3815.4, "MP2": 3808.3, "CCSD(T)": 3809.2, "ZBL": 3534.7, "Kr–C": 3753.4, "Molière": 3609.6}, {"distance_Å": 0.25, "r²SCAN": 2399.4, "LDA": 2391.0, "PBE0": 2398.5, "ωB97M-V": 2400.6, "Hartree–Fock": 2405.8, "MP2": 2400.1, "CCSD(T)": 2400.7, "ZBL": 2242.5, "Kr–C": 2424.3, "Molière": 2352.1}, {"distance_Å": 0.3, "r²SCAN": 1592.9, "LDA": 1585.8, "PBE0": 1592.0, "ωB97M-V": 1593.7, "Hartree–Fock": 1597.7, "MP2": 1592.9, "CCSD(T)": 1593.3, "ZBL": 1501.6, "Kr–C": 1654.9, "Molière": 1630.7}, {"distance_Å": 0.35, "r²SCAN": 1110.6, "LDA": 1104.3, "PBE0": 1109.7, "ωB97M-V": 1111.2, "Hartree–Fock": 1114.4, "MP2": 1110.7, "CCSD(T)": 1110.7, "ZBL": 1046.0, "Kr–C": 1174.4, "Molière": 1182.6}, {"distance_Å": 0.4, "r²SCAN": 811.2, "LDA": 805.6, "PBE0": 810.3, "ωB97M-V": 811.8, "Hartree–Fock": 814.5, "MP2": 811.3, "CCSD(T)": 811.4, "ZBL": 751.4, "Kr–C": 857.9, "Molière": 886.9}, {"distance_Å": 0.45, "r²SCAN": 619.4, "LDA": 614.1, "PBE0": 618.5, "ωB97M-V": 619.9, "Hartree–Fock": 622.7, "MP2": 619.6, "CCSD(T)": 619.7, "ZBL": 553.4, "Kr–C": 641.0, "Molière": 682.3}, {"distance_Å": 0.5, "r²SCAN": 490.3, "LDA": 485.2, "PBE0": 490.0, "ωB97M-V": 490.8, "Hartree–Fock": 495.3, "MP2": 491.7, "CCSD(T)": 491.5, "ZBL": 416.0, "Kr–C": 487.8, "Molière": 535.3}, {"distance_Å": 0.6, "r²SCAN": 288.4, "LDA": 285.0, "PBE0": 288.0, "ωB97M-V": 288.4, "Hartree–Fock": 291.3, "MP2": 288.3, "CCSD(T)": 288.6, "ZBL": 247.0, "Kr–C": 295.3, "Molière": 343.8}, {"distance_Å": 0.7, "r²SCAN": 169.0, "LDA": 166.6, "PBE0": 168.9, "ωB97M-V": 169.1, "Hartree–Fock": 171.0, "MP2": 168.8, "CCSD(T)": 169.0, "ZBL": 154.3, "Kr–C": 187.2, "Molière": 229.6}, {"distance_Å": 0.8, "r²SCAN": 103.6, "LDA": 102.1, "PBE0": 103.8, "ωB97M-V": 104.2, "Hartree–Fock": 105.3, "MP2": 103.8, "CCSD(T)": 104.0, "ZBL": 100.2, "Kr–C": 123.1, "Molière": 157.3}, {"distance_Å": 0.9, "r²SCAN": 66.97, "LDA": 65.75, "PBE0": 67.24, "ωB97M-V": 67.64, "Hartree–Fock": 68.58, "MP2": 67.23, "CCSD(T)": 67.37, "ZBL": 66.96, "Kr–C": 83.28, "Molière": 109.9}, {"distance_Å": 1.0, "r²SCAN": 45.43, "LDA": 44.44, "PBE0": 45.72, "ωB97M-V": 46.07, "Hartree–Fock": 46.99, "MP2": 45.76, "CCSD(T)": 45.88, "ZBL": 45.82, "Kr–C": 57.69, "Molière": 77.76}, {"distance_Å": 1.1, "r²SCAN": 32.05, "LDA": 31.23, "PBE0": 32.34, "ωB97M-V": 32.65, "Hartree–Fock": 33.59, "MP2": 32.43, "CCSD(T)": 32.55, "ZBL": 31.96, "Kr–C": 40.73, "Molière": 55.64}, {"distance_Å": 1.2, "r²SCAN": 23.23, "LDA": 22.54, "PBE0": 23.51, "ωB97M-V": 23.8, "Hartree–Fock": 24.75, "MP2": 23.64, "CCSD(T)": 23.76, "ZBL": 22.67, "Kr–C": 29.2, "Molière": 40.15}, {"distance_Å": 1.3, "r²SCAN": 17.06, "LDA": 16.45, "PBE0": 17.32, "ωB97M-V": 17.61, "Hartree–Fock": 18.56, "MP2": 17.49, "CCSD(T)": 17.6, "ZBL": 16.31, "Kr–C": 21.2, "Molière": 29.18}, {"distance_Å": 1.4, "r²SCAN": 12.52, "LDA": 11.98, "PBE0": 12.76, "ωB97M-V": 13.06, "Hartree–Fock": 13.99, "MP2": 12.95, "CCSD(T)": 13.07, "ZBL": 11.88, "Kr–C": 15.56, "Molière": 21.34}, {"distance_Å": 1.5, "r²SCAN": 9.096, "LDA": 8.45, "PBE0": 9.232, "ωB97M-V": 9.552, "Hartree–Fock": 10.32, "MP2": 9.519, "CCSD(T)": 9.474, "ZBL": 8.761, "Kr–C": 11.51, "Molière": 15.68}, {"distance_Å": 1.6, "r²SCAN": 6.195, "LDA": 5.591, "PBE0": 6.305, "ωB97M-V": 6.634, "Hartree–Fock": 7.306, "MP2": 6.664, "CCSD(T)": 6.555, "ZBL": 6.53, "Kr–C": 8.577, "Molière": 11.58}, {"distance_Å": 1.8, "r²SCAN": 2.238, "LDA": 1.79, "PBE0": 2.379, "ωB97M-V": 2.727, "Hartree–Fock": 3.209, "MP2": 2.736, "CCSD(T)": 2.636, "ZBL": 3.738, "Kr–C": 4.843, "Molière": 6.383}, {"distance_Å": 2.0, "r²SCAN": 0.106, "LDA": -0.217, "PBE0": 0.275, "ωB97M-V": 0.636, "Hartree–Fock": 0.955, "MP2": 0.629, "CCSD(T)": 0.539, "ZBL": 2.216, "Kr–C": 2.782, "Molière": 3.562}, {"distance_Å": 2.2, "r²SCAN": -0.903, "LDA": -1.142, "PBE0": -0.721, "ωB97M-V": -0.359, "Hartree–Fock": -0.158, "MP2": -0.375, "CCSD(T)": -0.453, "ZBL": 1.355, "Kr–C": 1.619, "Molière": 2.008}, {"distance_Å": 2.4, "r²SCAN": -1.277, "LDA": -1.465, "PBE0": -1.096, "ωB97M-V": -0.748, "Hartree–Fock": -0.616, "MP2": -0.759, "CCSD(T)": -0.826, "ZBL": 0.851, "Kr–C": 0.951, "Molière": 1.142}], "closest_approach": {"about": "The turning point of a head-on collision with that energy in the centre-of-mass frame, by interpolating each method's energies.", "values": [{"energy_eV": 1, "distance_Å": {"r²SCAN": 1.899, "LDA": 1.863, "PBE0": 1.914, "ωB97M-V": 1.953, "Hartree–Fock": 1.994, "MP2": 1.952, "CCSD(T)": 1.942, "ZBL": 2.329, "Kr–C": 2.381, "Molière": 2.447}, "formulas'_errors_in_%_of_r²SCAN's_distance": {"ZBL": 22.7, "Kr–C": 25.4, "Molière": 28.9}, "of_the_methods_but_Hartree–Fock": {"spread_in_%_of_r²SCAN's_distance": 4.7, "against_ZBL": "all stop the atoms closer together"}}, {"energy_eV": 3, "distance_Å": {"r²SCAN": 1.751, "LDA": 1.722, "PBE0": 1.759, "ωB97M-V": 1.781, "Hartree–Fock": 1.814, "MP2": 1.782, "CCSD(T)": 1.775, "ZBL": 1.883, "Kr–C": 1.973, "Molière": 2.06}, "formulas'_errors_in_%_of_r²SCAN's_distance": {"ZBL": 7.5, "Kr–C": 12.7, "Molière": 17.6}, "of_the_methods_but_Hartree–Fock": {"spread_in_%_of_r²SCAN's_distance": 3.4, "against_ZBL": "all stop the atoms closer together"}}, {"energy_eV": 10, "distance_Å": {"r²SCAN": 1.472, "LDA": 1.453, "PBE0": 1.476, "ωB97M-V": 1.486, "Hartree–Fock": 1.51, "MP2": 1.485, "CCSD(T)": 1.484, "ZBL": 1.456, "Kr–C": 1.548, "Molière": 1.649}, "formulas'_errors_in_%_of_r²SCAN's_distance": {"ZBL": -1.1, "Kr–C": 5.2, "Molière": 12.0}, "of_the_methods_but_Hartree–Fock": {"spread_in_%_of_r²SCAN's_distance": 2.2, "against_ZBL": "they disagree on the sign"}}, {"energy_eV": 30, "distance_Å": {"r²SCAN": 1.12, "LDA": 1.112, "PBE0": 1.123, "ωB97M-V": 1.126, "Hartree–Fock": 1.136, "MP2": 1.124, "CCSD(T)": 1.125, "ZBL": 1.118, "Kr–C": 1.192, "Molière": 1.291}, "formulas'_errors_in_%_of_r²SCAN's_distance": {"ZBL": -0.2, "Kr–C": 6.4, "Molière": 15.3}, "of_the_methods_but_Hartree–Fock": {"spread_in_%_of_r²SCAN's_distance": 1.3, "against_ZBL": "they disagree on the sign"}}, {"energy_eV": 100, "distance_Å": {"r²SCAN": 0.808, "LDA": 0.804, "PBE0": 0.808, "ωB97M-V": 0.809, "Hartree–Fock": 0.812, "MP2": 0.808, "CCSD(T)": 0.809, "ZBL": 0.8, "Kr–C": 0.852, "Molière": 0.927}, "formulas'_errors_in_%_of_r²SCAN's_distance": {"ZBL": -0.9, "Kr–C": 5.5, "Molière": 14.7}, "of_the_methods_but_Hartree–Fock": {"spread_in_%_of_r²SCAN's_distance": 0.6, "against_ZBL": "all stop the atoms farther apart"}}, {"energy_eV": 300, "distance_Å": {"r²SCAN": 0.593, "LDA": 0.59, "PBE0": 0.592, "ωB97M-V": 0.593, "Hartree–Fock": 0.594, "MP2": 0.593, "CCSD(T)": 0.593, "ZBL": 0.561, "Kr–C": 0.597, "Molière": 0.633}, "formulas'_errors_in_%_of_r²SCAN's_distance": {"ZBL": -5.3, "Kr–C": 0.7, "Molière": 6.8}, "of_the_methods_but_Hartree–Fock": {"spread_in_%_of_r²SCAN's_distance": 0.4, "against_ZBL": "all stop the atoms farther apart"}}, {"energy_eV": 1000, "distance_Å": {"r²SCAN": 0.3659, "LDA": 0.365, "PBE0": 0.3658, "ωB97M-V": 0.366, "Hartree–Fock": 0.3665, "MP2": 0.3659, "CCSD(T)": 0.3659, "ZBL": 0.3566, "Kr–C": 0.3751, "Molière": 0.3785}, "formulas'_errors_in_%_of_r²SCAN's_distance": {"ZBL": -2.6, "Kr–C": 2.5, "Molière": 3.4}, "of_the_methods_but_Hartree–Fock": {"spread_in_%_of_r²SCAN's_distance": 0.3, "against_ZBL": "all stop the atoms farther apart"}}, {"energy_eV": 3000, "distance_Å": {"r²SCAN": 0.225, "LDA": 0.2247, "PBE0": 0.225, "ωB97M-V": 0.2251, "Hartree–Fock": 0.2253, "MP2": 0.2251, "CCSD(T)": 0.2251, "ZBL": 0.2172, "Kr–C": 0.2247, "Molière": 0.2206}, "formulas'_errors_in_%_of_r²SCAN's_distance": {"ZBL": -3.5, "Kr–C": -0.2, "Molière": -2.0}, "of_the_methods_but_Hartree–Fock": {"spread_in_%_of_r²SCAN's_distance": 0.2, "against_ZBL": "all stop the atoms farther apart"}}]}, "momentum_transfer_cross_section": {"about": "The classical scattering integral of 1 − cos θ over the impact area, at that energy in the centre-of-mass frame, by our own quadrature. A calculated curve counts only where it's positive, so the pair's attraction is left out. The nuclear stopping is the energy that the moving atom loses to one at rest, integrated over the impact area, and so is that area times half its loss in a head-on collision. It's for the elements' mean masses, and leaves out electronic stopping.", "values": [{"energy_eV": 100, "area_Å²": {"r²SCAN": 2.54, "LDA": 2.51, "PBE0": 2.54, "ωB97M-V": 2.55, "Hartree–Fock": 2.57, "MP2": 2.54, "CCSD(T)": 2.55, "ZBL": 2.5, "Kr–C": 2.85, "Molière": 3.38}, "formulas'_errors_in_%_of_r²SCAN's_area": {"ZBL": -1.3, "Kr–C": 12.2, "Molière": 33.2}, "nuclear_stopping": {"Mg on Si": {"energy_in_the_laboratory_eV": 187, "eV_Å²": {"r²SCAN": 235.0, "ZBL": 232.0}}, "Si on Mg": {"energy_in_the_laboratory_eV": 216, "eV_Å²": {"r²SCAN": 272.0, "ZBL": 269.0}}}}, {"energy_eV": 300, "area_Å²": {"r²SCAN": 1.38, "LDA": 1.37, "PBE0": 1.38, "ωB97M-V": 1.38, "Hartree–Fock": 1.38, "MP2": 1.37, "CCSD(T)": 1.38, "ZBL": 1.29, "Kr–C": 1.46, "Molière": 1.69}, "formulas'_errors_in_%_of_r²SCAN's_area": {"ZBL": -6.4, "Kr–C": 6.0, "Molière": 23.0}, "nuclear_stopping": {"Mg on Si": {"energy_in_the_laboratory_eV": 560, "eV_Å²": {"r²SCAN": 383.0, "ZBL": 358.0}}, "Si on Mg": {"energy_in_the_laboratory_eV": 647, "eV_Å²": {"r²SCAN": 442.0, "ZBL": 414.0}}}}, {"energy_eV": 1000, "area_Å²": {"r²SCAN": 0.604, "LDA": 0.6, "PBE0": 0.603, "ωB97M-V": 0.604, "Hartree–Fock": 0.607, "MP2": 0.604, "CCSD(T)": 0.604, "ZBL": 0.552, "Kr–C": 0.618, "Molière": 0.661}, "formulas'_errors_in_%_of_r²SCAN's_area": {"ZBL": -8.6, "Kr–C": 2.4, "Molière": 9.5}, "nuclear_stopping": {"Mg on Si": {"energy_in_the_laboratory_eV": 1865, "eV_Å²": {"r²SCAN": 560.0, "ZBL": 512.0}}, "Si on Mg": {"energy_in_the_laboratory_eV": 2156, "eV_Å²": {"r²SCAN": 647.0, "ZBL": 592.0}}}}, {"energy_eV": 3000, "area_Å²": {"r²SCAN": 0.238, "LDA": 0.237, "PBE0": 0.237, "ωB97M-V": 0.238, "Hartree–Fock": 0.238, "MP2": 0.238, "CCSD(T)": 0.238, "ZBL": 0.223, "Kr–C": 0.243, "Molière": 0.241}, "formulas'_errors_in_%_of_r²SCAN's_area": {"ZBL": -6.1, "Kr–C": 2.3, "Molière": 1.6}, "nuclear_stopping": {"Mg on Si": {"energy_in_the_laboratory_eV": 5596, "eV_Å²": {"r²SCAN": 661.0, "ZBL": 620.0}}, "Si on Mg": {"energy_in_the_laboratory_eV": 6467, "eV_Å²": {"r²SCAN": 764.0, "ZBL": 717.0}}}}]}, "electronic_states": {"about": "In r²SCAN. The screening is the energy as a share of the bare nuclei's repulsion. The spin is the excess of electrons with one spin over those with the other, or 2S. Where S² is well over S(S + 1), the determinant mixes several spin states, and its spin needn't be the true ground state's. Other methods' spins are given where their lowest configuration's differs. A dipole is positive if the second atom's end is. The next configuration's energy is over the lowest's, and is given only where one that was run lies within 1 eV. It has to differ in its numbers of σ, π, δ or φ electrons, or of doubly filled orbitals.", "values": [{"distance_Å": 0.1, "screening": 0.513, "electrons": "13 σ, 12 π, 1 δ", "spin": 2, "S²": 2.0, "highest_filled_level_eV": -2.53, "dipole_D": 1.62, "starts_tried": 16}, {"distance_Å": 0.125, "screening": 0.45, "electrons": "13 σ, 12 π, 1 δ", "spin": 2, "S²": 2.0, "highest_filled_level_eV": -1.68, "dipole_D": 1.36, "spin_in_other_methods": {"Hartree–Fock": 0}, "next_configuration_eV": 0.97, "starts_tried": 12}, {"distance_Å": 0.15, "screening": 0.399, "electrons": "13 σ, 12 π, 1 δ", "spin": 2, "S²": 2.0, "highest_filled_level_eV": -1.36, "dipole_D": 1.15, "spin_in_other_methods": {"LDA": 0, "PBE0": 0, "ωB97M-V": 0, "Hartree–Fock": 0, "MP2": 0, "CCSD(T)": 0}, "next_configuration_eV": 0.13, "starts_tried": 10}, {"distance_Å": 0.2, "screening": 0.315, "electrons": "14 σ, 12 π", "spin": 0, "S²": 0.0, "highest_filled_level_eV": -4.07, "dipole_D": 1.64, "next_configuration_eV": 0.52, "starts_tried": 9}, {"distance_Å": 0.25, "screening": 0.248, "electrons": "14 σ, 12 π", "spin": 0, "S²": 0.0, "highest_filled_level_eV": -4.57, "dipole_D": 1.68, "next_configuration_eV": 0.66, "starts_tried": 9}, {"distance_Å": 0.3, "screening": 0.198, "electrons": "14 σ, 12 π", "spin": 0, "S²": 0.0, "highest_filled_level_eV": -4.99, "dipole_D": 1.58, "next_configuration_eV": 0.86, "starts_tried": 10}, {"distance_Å": 0.35, "screening": 0.161, "electrons": "14 σ, 12 π", "spin": 0, "S²": 0.41, "highest_filled_level_eV": -5.23, "dipole_D": 0.88, "next_configuration_eV": 0.97, "starts_tried": 10}, {"distance_Å": 0.4, "screening": 0.134, "electrons": "14 σ, 12 π", "spin": 0, "S²": 0.66, "highest_filled_level_eV": -5.63, "dipole_D": 0.29, "next_configuration_eV": 0.59, "starts_tried": 10}, {"distance_Å": 0.45, "screening": 0.115, "electrons": "14 σ, 12 π", "spin": 0, "S²": 0.71, "highest_filled_level_eV": -6.06, "dipole_D": 0.09, "next_configuration_eV": 0.53, "starts_tried": 11}, {"distance_Å": 0.5, "screening": 0.101, "electrons": "14 σ, 12 π", "spin": 0, "S²": 0.44, "highest_filled_level_eV": -6.33, "dipole_D": 0.37, "next_configuration_eV": 0.84, "starts_tried": 7}, {"distance_Å": 0.6, "screening": 0.0715, "electrons": "14 σ, 12 π", "spin": 0, "S²": 0.0, "highest_filled_level_eV": -5.85, "dipole_D": -1.92, "next_configuration_eV": 0.85, "starts_tried": 8}, {"distance_Å": 0.7, "screening": 0.0489, "electrons": "14 σ, 12 π", "spin": 0, "S²": 0.0, "highest_filled_level_eV": -5.46, "dipole_D": -2.36, "spin_in_other_methods": {"Hartree–Fock": 2}, "next_configuration_eV": 0.02, "starts_tried": 11}, {"distance_Å": 0.8, "screening": 0.0343, "electrons": "15 σ, 11 π", "spin": 2, "S²": 2.02, "highest_filled_level_eV": -5.43, "dipole_D": -1.22, "spin_in_other_methods": {"ωB97M-V": 0}, "next_configuration_eV": 0.31, "starts_tried": 14}, {"distance_Å": 0.9, "screening": 0.0249, "electrons": "15 σ, 11 π", "spin": 2, "S²": 2.01, "highest_filled_level_eV": -5.34, "dipole_D": -1.33, "next_configuration_eV": 0.43, "starts_tried": 14}, {"distance_Å": 1.0, "screening": 0.0188, "electrons": "15 σ, 11 π", "spin": 2, "S²": 2.01, "highest_filled_level_eV": -5.27, "dipole_D": -1.42, "next_configuration_eV": 0.47, "starts_tried": 13}, {"distance_Å": 1.1, "screening": 0.0146, "electrons": "15 σ, 11 π", "spin": 2, "S²": 2.01, "highest_filled_level_eV": -5.18, "dipole_D": -1.51, "next_configuration_eV": 0.53, "starts_tried": 14}, {"distance_Å": 1.2, "screening": 0.0115, "electrons": "15 σ, 11 π", "spin": 2, "S²": 2.01, "highest_filled_level_eV": -5.05, "dipole_D": -1.66, "next_configuration_eV": 0.64, "starts_tried": 14}, {"distance_Å": 1.3, "screening": 0.00917, "electrons": "15 σ, 11 π", "spin": 2, "S²": 2.01, "highest_filled_level_eV": -4.87, "dipole_D": -1.88, "next_configuration_eV": 0.6, "starts_tried": 14}, {"distance_Å": 1.4, "screening": 0.00725, "electrons": "15 σ, 11 π", "spin": 2, "S²": 2.01, "highest_filled_level_eV": -4.66, "dipole_D": -2.19, "next_configuration_eV": 0.33, "starts_tried": 15}, {"distance_Å": 1.5, "screening": 0.00564, "electrons": "15 σ, 11 π", "spin": 2, "S²": 2.01, "highest_filled_level_eV": -4.43, "dipole_D": -2.56, "next_configuration_eV": 0.02, "starts_tried": 16}, {"distance_Å": 1.6, "screening": 0.0041, "electrons": "16 σ, 10 π", "spin": 2, "S²": 2.14, "highest_filled_level_eV": -4.74, "dipole_D": -1.67, "next_configuration_eV": 0.3, "starts_tried": 15}, {"distance_Å": 1.8, "screening": 0.00167, "electrons": "16 σ, 10 π", "spin": 2, "S²": 2.17, "highest_filled_level_eV": -4.88, "dipole_D": -2.33, "next_configuration_eV": 0.89, "starts_tried": 15}, {"distance_Å": 2.0, "screening": 8.77e-05, "electrons": "16 σ, 10 π", "spin": 2, "S²": 2.2, "highest_filled_level_eV": -5.05, "dipole_D": -2.75, "starts_tried": 15}, {"distance_Å": 2.2, "screening": -0.000821, "electrons": "16 σ, 10 π", "spin": 2, "S²": 2.23, "highest_filled_level_eV": -4.88, "dipole_D": -3.04, "next_configuration_eV": 0.94, "starts_tried": 16}, {"distance_Å": 2.4, "screening": -0.00127, "electrons": "16 σ, 10 π", "spin": 2, "S²": 2.25, "highest_filled_level_eV": -4.68, "dipole_D": -3.27, "next_configuration_eV": 0.9, "starts_tried": 16}]}, "convergence_with_the_basis": [{"distance_Å": 0.25, "r²SCAN_eV": {"double_zeta": 2421.3, "triple_zeta": 2399.4, "quadruple_zeta": 2398.3}, "triple_over_quadruple_in_%": 0.0}, {"distance_Å": 0.6, "r²SCAN_eV": {"double_zeta": 289.7, "triple_zeta": 288.4, "quadruple_zeta": 288.3}, "triple_over_quadruple_in_%": 0.0}, {"distance_Å": 1.1, "r²SCAN_eV": {"double_zeta": 32.31, "triple_zeta": 32.05, "quadruple_zeta": 32.03}, "triple_over_quadruple_in_%": 0.1}, {"distance_Å": 1.8, "r²SCAN_eV": {"double_zeta": 2.252, "triple_zeta": 2.238, "quadruple_zeta": 2.237}, "triple_over_quadruple_in_%": 0.0}], "against_VASP": {"about": "How close VASP's PAW files can come. These are other runs than those above: r²SCAN without spin and with Fermi smearing of 0.3 eV, for the pair and its atoms, so that both codes treat spin and occupations alike. The values are free energies. VASP had its PBE-made files, a cubic box of 11 Å and the stated cutoff. Its error is against PySCF with all electrons, and includes those of its frozen cores, its overlapping spheres, its cutoff and its box, and that of PySCF's basis. The box's reached 3.5% in tests with Cs, at 3 eV. VASP's error is given as a percentage only where the all-electron repulsion is over 3 eV. A null is a run that didn't converge or finish, as VASP's may not where its spheres overlap far.", "values": [{"distance_Å": 0.6, "all_electrons_eV": 288.2, "VASP_eV": {"Mg and Si at 400 eV": 93.38, "Mg_pv and Si at 500 eV": 136.3, "Mg_sv_GW and Si_sv_GW at 900 eV": 405.3}, "error_in_%": {"Mg and Si at 400 eV": -67.6, "Mg_pv and Si at 500 eV": -52.7, "Mg_sv_GW and Si_sv_GW at 900 eV": 40.6}}, {"distance_Å": 0.7, "all_electrons_eV": 168.6, "VASP_eV": {"Mg and Si at 400 eV": 72.2, "Mg_pv and Si at 500 eV": 89.13, "Mg_sv_GW and Si_sv_GW at 900 eV": 232.5}, "error_in_%": {"Mg and Si at 400 eV": -57.2, "Mg_pv and Si at 500 eV": -47.1, "Mg_sv_GW and Si_sv_GW at 900 eV": 37.9}}, {"distance_Å": 0.8, "all_electrons_eV": 103.4, "VASP_eV": {"Mg and Si at 400 eV": 56.69, "Mg_pv and Si at 500 eV": 63.25, "Mg_sv_GW and Si_sv_GW at 900 eV": 134.6}, "error_in_%": {"Mg and Si at 400 eV": -45.2, "Mg_pv and Si at 500 eV": -38.8, "Mg_sv_GW and Si_sv_GW at 900 eV": 30.2}}, {"distance_Å": 0.9, "all_electrons_eV": 66.75, "VASP_eV": {"Mg and Si at 400 eV": 45.04, "Mg_pv and Si at 500 eV": 47.93, "Mg_sv_GW and Si_sv_GW at 900 eV": 80.07}, "error_in_%": {"Mg and Si at 400 eV": -32.5, "Mg_pv and Si at 500 eV": -28.2, "Mg_sv_GW and Si_sv_GW at 900 eV": 20.0}}, {"distance_Å": 1.0, "all_electrons_eV": 45.19, "VASP_eV": {"Mg and Si at 400 eV": 35.8, "Mg_pv and Si at 500 eV": 37.57, "Mg_sv_GW and Si_sv_GW at 900 eV": 49.95}, "error_in_%": {"Mg and Si at 400 eV": -20.8, "Mg_pv and Si at 500 eV": -16.9, "Mg_sv_GW and Si_sv_GW at 900 eV": 10.5}}, {"distance_Å": 1.1, "all_electrons_eV": 31.82, "VASP_eV": {"Mg and Si at 400 eV": 28.15, "Mg_pv and Si at 500 eV": 29.53, "Mg_sv_GW and Si_sv_GW at 900 eV": 33.2}, "error_in_%": {"Mg and Si at 400 eV": -11.5, "Mg_pv and Si at 500 eV": -7.2, "Mg_sv_GW and Si_sv_GW at 900 eV": 4.3}}, {"distance_Å": 1.2, "all_electrons_eV": 23.02, "VASP_eV": {"Mg and Si at 400 eV": 21.8, "Mg_pv and Si at 500 eV": 22.83, "Mg_sv_GW and Si_sv_GW at 900 eV": 23.39}, "error_in_%": {"Mg and Si at 400 eV": -5.3, "Mg_pv and Si at 500 eV": -0.8, "Mg_sv_GW and Si_sv_GW at 900 eV": 1.6}}, {"distance_Å": 1.3, "all_electrons_eV": 16.87, "VASP_eV": {"Mg and Si at 400 eV": 16.58, "Mg_pv and Si at 500 eV": 17.2, "Mg_sv_GW and Si_sv_GW at 900 eV": 17.01}, "error_in_%": {"Mg and Si at 400 eV": -1.7, "Mg_pv and Si at 500 eV": 2.0, "Mg_sv_GW and Si_sv_GW at 900 eV": 0.8}}, {"distance_Å": 1.4, "all_electrons_eV": 12.33, "VASP_eV": {"Mg and Si at 400 eV": 12.33, "Mg_pv and Si at 500 eV": 12.6, "Mg_sv_GW and Si_sv_GW at 900 eV": 12.4}, "error_in_%": {"Mg and Si at 400 eV": 0.0, "Mg_pv and Si at 500 eV": 2.2, "Mg_sv_GW and Si_sv_GW at 900 eV": 0.6}}, {"distance_Å": 1.5, "all_electrons_eV": 8.849, "VASP_eV": {"Mg and Si at 400 eV": 8.91, "Mg_pv and Si at 500 eV": 8.98, "Mg_sv_GW and Si_sv_GW at 900 eV": 8.889}, "error_in_%": {"Mg and Si at 400 eV": 0.7, "Mg_pv and Si at 500 eV": 1.5, "Mg_sv_GW and Si_sv_GW at 900 eV": 0.5}}, {"distance_Å": 1.6, "all_electrons_eV": 6.126, "VASP_eV": {"Mg and Si at 400 eV": 6.177, "Mg_pv and Si at 500 eV": 6.176, "Mg_sv_GW and Si_sv_GW at 900 eV": 6.149}, "error_in_%": {"Mg and Si at 400 eV": 0.8, "Mg_pv and Si at 500 eV": 0.8, "Mg_sv_GW and Si_sv_GW at 900 eV": 0.4}}, {"distance_Å": 1.8, "all_electrons_eV": 2.358, "VASP_eV": {"Mg and Si at 400 eV": 2.374, "Mg_pv and Si at 500 eV": 2.372, "Mg_sv_GW and Si_sv_GW at 900 eV": 2.369}}]}, "run_times": ["a free atom's levels in PySCF, in r²SCAN and then Hartree–Fock, to choose its frozen core, 2 runs (1 atoms): 2 s each on 16 vCPUs (AMD EPYC).", "all-electron runs of a free atom in PySCF: a search of its configurations in r²SCAN, and then LDA, PBE0, ωB97M-V, Hartree–Fock, MP2 and CCSD(T), 2 runs (1 atoms): 12 to 51 s each on 16 vCPUs (AMD EPYC).", "all-electron runs of the pair at each distance in PySCF: a search of its configurations in r²SCAN, and then LDA, PBE0, ωB97M-V, Hartree–Fock, MP2 and CCSD(T) (2 atoms): 1,881 s on 16 vCPUs (AMD EPYC).", "a search of the pair's configurations, in all-electron Hartree–Fock in PySCF (2 atoms): 158 s on 16 vCPUs (Intel Xeon).", "all-electron r²SCAN single points without spin in PySCF, of the pair and its atoms (2 atoms): 47 s on 16 vCPUs (AMD EPYC)."]}